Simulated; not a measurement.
{"formula": "GdAs", "space_group": "Fm-3m", "property": "altermagnetism and spin splitting", "method": {"name": "r²SCAN+rVV10", "program": "dft", "known_error": "Its classing of a given order agreed with a second analysis for all 137 antiferromagnets in our tests, so it is as sure as the calculated order and structure."}, "notes": ["In the calculated order, spins are opposed in half of the Gd–Gd pairs at 4.15 Å and in all at 5.86 Å. The real crystal's pattern can be another."], "caution": "The crystal's structure or ground state is in some doubt; see the notes after the results.", "structure": {"cell": {"a": 5.862}, "sites": [["Gd", "4a", 0, 0, 0], ["As", "4b", 0.5, 0.5, 0.5]], "relaxed_in": "r²SCAN+rVV10", "starting_structure": "a measured one from the Crystallography Open Database"}, "values": {"is_altermagnet": false, "largest_spin_moment_within_a_sphere_μB": 7.03}, "ground_state": {"method": "r²SCAN+rVV10", "program": "dft", "energy_above_hull_meV_per_atom": 0, "magnetic_order": "antiferromagnetic", "kind_of_order_is_decided_in_this_method": false}, "notes_on_the_results": {"notes": ["It isn't an altermagnet, since a translation takes one spin's atoms to the other's, which makes the two spins' bands the same at every k-point. None of the orders that were searched is one.", "The remaining notes are on the crystal's structure and ground state.", "The magnetic order is undecided, since the lowest states are too close to rank with confidence.", "r²SCAN+rVV10 can choose the wrong magnetic order in a metal."]}}